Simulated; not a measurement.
{"step": "Rh(CH3CH(CH2)CH3)(PF3)2* → Rh(PF3)2* + CH3CH(CH2)CH3*", "abbreviations": {"CH3CH(CH2)CH3": "isobutyl, C4H9"}, "face": "RhAl(110)", "about": "Part of a network of reactions for the thermal atomic layer deposition of RhAl on itself. The slab was cut from the crystal at rev-vdW-DF2's lattice (a = 2.990 Å), and is 6.4 Å thick, with its lowest 50% of atoms held and Al and Rh outermost. In rev-vdW-DF2 it had the lowest surface energy of 8 endings of 5 low-index faces that aren't polar, each in its smallest cell, at chemical potentials midway between those of the film's equilibria with its two neighbouring solids. In rev-vdW-DF2's tests of this slab with Cl, CO and an adatom, a finer k-mesh than the energies' moved an energy of adsorption by up to 0.04 eV (2.3%), a wider cell (where the site was the same) by 0.009 eV (0.5%), and more held layers by 0.06 eV (3.7%), where the percentages are of those energies' mean size.", "method": "Plane-wave PAW DFT in our DFT code. rev-vdW-DF2 made the structures and vibrations, from starts that learned potentials proposed, and r²SCAN+rVV10, optB88-vdW and RPBE are single points on those structures. optB88-vdW is close kin to rev-vdW-DF2, so their agreement shows little, and RPBE has no dispersion, so it binds large fragments too weakly. A star marks what is adsorbed. Each fragment is alone in its cell on a clean face, where a film that grows is crowded and rough. Energies are electronic, with no zero-point energy unless they say so. The slab is Al56Rh56, with its lowest 56 atoms held, in a cell of 1.77 nm² by 25 Å, with a dipole correction. Its k-mesh is 2×2 shifted for structures and 2×2 shifted for energies, which are extrapolated from a Gaussian smearing of 0.2 eV. Each energy had a search for lower electronic states. rev-vdW-DF2's also tested for a magnet, and the other methods have spin only where it found one. Wavenumbers are with the slab held still, so by the reduced mass the stretch of a bond to one of its atoms is too low, by up to about half where that atom is much the lighter. Reactants and products are each at their lowest found, and apart, from runs that aren't among those timed here. Atoms count as bonded within 1.22 times the sum of their covalent radii plus 0.1 Å, and hollows of different stacking aren't told apart.", "search": "The learned potential PET-MAD began 18 scans and 40 guesses with the bonds half made, and refined the lowest, which it also tried at 24 other places. Another learned potential climbed from 32 copies of the lowest tops. DFT tried 4 of the lowest paths, and a lower one may exist. Moves between sites and conformers are taken to be faster than the step. One calculator jumped between all these structures, which is the likely cause of any warning on its trajectory's energy.", "known_errors": ["Against 15 barriers of small molecules on Ru, Rh, Ir and NiAl, derived from measurements (three are those of functionals that match molecular beams, one of them RPBE), the mean absolute error was 0.41 eV (46% of the mean size) in rev-vdW-DF2, 0.50 (55%) in r²SCAN+rVV10, 0.35 (39%) in optB88-vdW and 0.16 (18%) in RPBE. On average rev-vdW-DF2 put the 7 from the gas 0.56 eV (77%) too low, the 5 splittings on the surface 0.29 eV (31%) too low and the 3 recombinations 0.28 eV (22%) too high. In rev-vdW-DF2, 29 differences between them of over 0.2 eV (0.87 on average) were 58% off, and 86% had the right sign. So rev-vdW-DF2 missed our pass mark (0.2 eV and 25%, with differences under 50% off and 85% right in sign). RPBE met it. Trends between faces are barely tested. No measured case had a halogen, a precursor or a large ligand, or was on Mo or a silicide.", "In all 26 whole reactions that were checked against tabulated enthalpies (of metal halides, carbonyls and RuO₄), all four methods put the way from the gaseous precursor to the film too far uphill, by a mean 1.6 to 1.9 eV a molecule (47% to 57% of the mean size). Their spread doesn't show this error, and how it's shared among the steps is unknown.", "A random 162 steps were searched again on PET-MAD alone, about three times as hard and from another seed. In rev-vdW-DF2 its top was over 0.1 eV lower (about 14% of a typical barrier) in 24, and that much higher in 11. Only 10 of the lower ones were converged saddles that lead to the products, and those were at most 0.5 eV lower.", "As a test of the program alone, VASP made r²SCAN+rVV10 single points on the same structures for 1099 steps of smaller fragments without spin. Its barriers differed from our DFT code's by a mean 0.004 eV (0.6% of their mean size), and by at most 0.03."], "outcome": "The top is a saddle that was converged on DFT's forces, with a negative curvature along its mode. DFT relaxations from its two sides gave the structures before and after it. Those could stop at 0.05 eV/Å, so either may be a shelf and no true minimum.", "top_above_the_reactants_eV": {"rev-vdW-DF2": 0.5, "r²SCAN+rVV10": 0.39, "optB88-vdW": 0.53, "RPBE": 0.65, "range": "0.26 eV, 50% of their mean size (0.14 eV without RPBE)"}, "reaction_energy_eV": {"rev-vdW-DF2": -0.44, "r²SCAN+rVV10": -0.44, "optB88-vdW": -0.42, "RPBE": -0.68, "range": "0.26 eV, 53% of their mean size (0.02 eV without RPBE)", "signs": "agree"}, "rates": {"about": "By transition-state theory, at kT/h over the highest in free energy of the top and the two sides, with no tunnelling, diffusion or count of equivalent paths. Where two fragments meet, a constant is per site, and is to be multiplied by both coverages. The adsorbate's atoms vibrate harmonically on a rigid slab, with imaginary modes and those under 50 cm⁻¹ raised to that, which understates the entropy of what is loosely bound.", "°C": [200, 300, 400], "forward": {"rev-vdW-DF2_zero_point_change_to_the_top_eV": -0.07, "rev-vdW-DF2_prefactor_over_the_top_at_300_°C_per_s": "4.3e+12", "log10_rate_constant_per_s": {"rev-vdW-DF2": [7.9, 8.8, 9.4], "r²SCAN+rVV10": [9.1, 9.8, 10.2], "optB88-vdW": [7.6, 8.5, 9.2], "RPBE": [6.4, 7.5, 8.3], "range": [2.7, 2.3, 1.9], "range_without_RPBE": [1.5, 1.3, 1.0]}}, "backward": {"rev-vdW-DF2_zero_point_change_to_the_top_eV": -0.07, "rev-vdW-DF2_prefactor_over_the_top_at_300_°C_per_s": "1.2e+12", "log10_rate_constant_per_s": {"rev-vdW-DF2": [2.7, 4.3, 5.5], "r²SCAN+rVV10": [3.9, 5.3, 6.4], "optB88-vdW": [2.6, 4.3, 5.5], "RPBE": [-1.4, 1.0, 2.7], "range": [5.3, 4.3, 3.7], "range_without_RPBE": [1.3, 1.0, 0.9]}}}, "in_rev-vdW-DF2": {"apart": {"Rh(CH3CH(CH2)CH3)(PF3)2*": "Rh to 2 Al and 2 Rh; P to 1 Rh", "Rh(PF3)2*": "Rh to 2 Al and 2 Rh", "CH3CH(CH2)CH3*": "C to 1 Rh"}, "along_the_path": {"before": {"eV_against_the_top_on_the_structures_mesh": -0.27, "parting_Rh1–C2_Å": 2.23, "bonded": "Rh to 2 Al and 2 Rh; P to 1 Rh"}, "top": {"eV_against_the_top_on_the_structures_mesh": 0.0, "parting_Rh1–C2_Å": 2.45, "bonded": "Rh to 2 Al and 2 Rh; C to 1 Al"}, "after": {"eV_against_the_top_on_the_structures_mesh": -0.91, "parting_Rh1–C2_Å": 4.66, "bonded": "Rh to 2 Al and 2 Rh; C to 1 Al and 1 Rh"}}, "at_the_top": {"bonds_to_the_slab_Å": {"Rh1–Al(s)": [2.38, 2.5], "Rh1–Rh(s)": [2.9, 3.0], "C2–Al(s)": [2.26]}, "own_bonds_Å": {"Rh1–C2": 2.45, "C2–C5": 1.55, "C5–C7": 1.53, "C5–C11": 1.53, "Rh1–P16": 2.18, "F15–P16": 1.59, "P16–F17": 1.6, "P16–F18": 1.59, "Rh1–P20": 2.19, "F19–P20": 1.59, "P20–F21": 1.6, "P20–F22": 1.59}, "bader_charge_e": -1.34, "bader_charges_e": {"Rh1": -0.74, "C2": -0.5, "C5": 0.08, "C7": -0.02, "C11": 0.02, "F15": -0.81, "P16": 2.34, "F17": -0.81, "F18": -0.79, "F19": -0.81, "P20": 2.34, "F21": -0.82, "F22": -0.79}, "work_function_eV": {"clean": 5.02, "with_it": 4.99}, "d_band_centre_of_the_bonded_atoms_when_clean_eV": -1.62, "largest_move_of_a_slab_atom_Å": 0.17, "wavenumbers_cm-1": "114i 29 33 34 40 44 59 71 75 91 118 128 137 160 165 179 195 204 228 242 263 276 299 328 330 342 353 363 399 452 467 480 491 754 765 772 775 780 781 818 882 913 931 981 1036 1081 1145 1161 1260 1272 1294 1300 1360 1398 1420 1430 1442 2463 2532 2884 2906 2951 2966 2977 3009 3055", "structure_Å": "Rh1 0.00 0.00 1.88; C2 -1.61 -1.81 2.22; H3 -1.79 -2.86 1.79; H4 -0.73 -2.05 2.83; C5 -2.79 -1.47 3.16; H6 -2.32 -1.09 4.08; C7 -3.72 -0.34 2.69; H8 -4.29 -0.67 1.77; H9 -4.51 -0.11 3.42; H10 -3.16 0.58 2.48; C11 -3.60 -2.71 3.53; H12 -4.11 -3.13 2.64; H13 -4.38 -2.48 4.27; H14 -2.95 -3.50 3.94; F15 0.41 3.08 2.93; P16 -0.50 1.78 3.05; F17 -1.90 2.54 3.07; F18 -0.39 1.62 4.62; F19 2.06 -2.27 3.17; P20 1.73 -0.72 3.00; F21 3.22 -0.24 2.70; F22 1.77 -0.38 4.55; Al(s) 1.06 0.88 -0.07; Al(s) -1.52 -0.96 0.13; Rh(s) 1.03 -1.81 -0.16; Rh(s) -1.46 1.68 -0.13"}}, "notes": ["Whatever has over nine atoms other than H is in a wider cell than the rest. Each energy is taken against its own cell's clean slab."], "run_times": ["a search for a fragment's poses with the learned potential PET-MAD (134 atoms): 1,257 s on 16 vCPUs (AMD EPYC).", "a search for a step's saddles with the learned potential PET-MAD (134 atoms): 2,496 s on 16 vCPUs (Intel Xeon).", "rev-vdW-DF2 search for a saddle and its ends in our DFT code, with the learned potential PET-MAD choosing the steps, 5 runs (134 atoms): 917 to 5,831 s each on 16 vCPUs (AMD EPYC, Intel Xeon).", "rev-vdW-DF2 relaxation of a slab in our DFT code (112 atoms): 67 s on 16 vCPUs (AMD EPYC).", "rev-vdW-DF2 single point on a slab in our DFT code, with a search for lower electronic states, 3 runs (112 to 134 atoms): 44 to 875 s each on 16 vCPUs (AMD EPYC, Intel Xeon).", "r²SCAN+rVV10 single point on a slab in our DFT code, with a search for lower electronic states, 2 runs (112 to 134 atoms): 207 to 685 s each on 16 vCPUs (AMD EPYC, Intel Xeon).", "optB88-vdW single point on a slab in our DFT code, with a search for lower electronic states, 2 runs (112 to 134 atoms): 58 to 78 s each on 16 vCPUs (AMD EPYC, Intel Xeon).", "RPBE single point on a slab in our DFT code, with a search for lower electronic states, 2 runs (112 to 134 atoms): 45 to 139 s each on 16 vCPUs (AMD EPYC, Intel Xeon).", "searches for saddles and their ends with a learned potential, and not DFT (134 atoms): 13 s on one shared H100.", "rev-vdW-DF2 force constants of an adsorbate by finite differences in our DFT code, 4 runs (134 atoms): 1,136 to 2,467 s each on 16 vCPUs (Intel Xeon)."]}